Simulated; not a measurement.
{"formula": "HfMo2O8", "space_group": "P-31c", "property": "electric field gradients and quadrupole couplings", "method": {"name": "r²SCAN+rVV10", "program": "dft", "known_error": "In our tests on 74 crystals, 83 quadrupole couplings of various elements lay typically 10% from the measured ones, and within 25% four times in five, though small ones can be far off."}, "notes": ["The gradients are for atoms at rest. Vzz is the tensor's principal value of largest size. A coupling is the size of eQVzz/h, for the isotope's tabulated quadrupole moment Q (Stone, IAEA, INDC(NDS)-0833, 2021). A site's number counts its element's sites in the structure's order.", "Spin–orbit coupling is left out, which can move the gradients at and beside Hf. In our tests it moved some heavy elements' by next to nothing, and Bi's in Bi₂Se₃ by over half.", "The remaining notes are on the crystal's structure and ground state.", "A real form can lie above another if it is made at high pressure or temperature. DFT can also misrank two forms, as r²SCAN puts rutile above anatase, and hcp Co above bcc.", "In a wide-gap oxide of Ti, V, Nb, Ta, Mo or W, the gap in r²SCAN+rVV10 is typically 0 to 15% below the measured edge of absorption, by our tests."], "structure": {"cell": {"a": 10.069, "c": 11.401}, "sites": [["Hf", "2b", 0, 0, 0], ["Hf", "4f", "1/3", "2/3", 0.0296], ["Mo", "12i", 0.0166, 0.3429, 0.6529], ["O", "12i", 0.0052, 0.1693, 0.1047], ["O", "12i", 0.0514, 0.3643, 0.8001], ["O", "12i", 0.1634, 0.4966, 0.1307], ["O", "12i", 0.1618, 0.5008, 0.5721]], "relaxed_in": "r²SCAN+rVV10", "starting_structure": "a calculated one from the Materials Project"}, "values": {"sites": {"Hf1": {"Vzz_1e21_V_per_m2": -0.63, "asymmetry": 0.0, "isotope": "177Hf", "quadrupole_coupling_size_MHz": 51.4, "highest_NQR_line_MHz": 11.0}, "Hf2": {"Vzz_1e21_V_per_m2": 5.76, "asymmetry": 0.0, "isotope": "177Hf", "quadrupole_coupling_size_MHz": 469, "highest_NQR_line_MHz": 101}, "Mo": {"Vzz_1e21_V_per_m2": 4.5, "asymmetry": 0.58, "isotope": "95Mo", "quadrupole_coupling_size_MHz": 2.39, "highest_NQR_line_MHz": 0.678}, "O1": {"Vzz_1e21_V_per_m2": 3.49, "asymmetry": 0.43, "Vzz_axis": "towards a neighbouring Mo", "isotope": "17O", "quadrupole_coupling_size_MHz": 2.16, "highest_NQR_line_MHz": 0.627}, "O2": {"Vzz_1e21_V_per_m2": -0.59, "asymmetry": 0.79, "Vzz_axis": "at right angles to c", "isotope": "17O", "quadrupole_coupling_size_MHz": 0.365, "highest_NQR_line_MHz": 0.1}, "O3": {"Vzz_1e21_V_per_m2": 3.48, "asymmetry": 0.5, "Vzz_axis": "towards a neighbouring Mo", "isotope": "17O", "quadrupole_coupling_size_MHz": 2.16, "highest_NQR_line_MHz": 0.619}, "O4": {"Vzz_1e21_V_per_m2": 3.6, "asymmetry": 0.42, "Vzz_axis": "towards a neighbouring Mo", "isotope": "17O", "quadrupole_coupling_size_MHz": 2.23, "highest_NQR_line_MHz": 0.648}}}, "ground_state": {"method": "r²SCAN+rVV10", "program": "dft", "energy_above_hull_meV_per_atom": 22, "magnetic_order": "none"}, "notes_on_the_results": {"notes": ["By Löwdin's projections, O1's p orbital along the axis of Vzz holds 1.54 electrons, and the two across it 1.66 each on average; O3's p orbital along the axis of Vzz holds 1.54 electrons, and the two across it 1.66 each on average; O4's p orbital along the axis of Vzz holds 1.54 electrons, and the two across it 1.66 each on average. These counts move charge from anions to cations, so they compare only between sites with like neighbours, and to about 0.03 electron. In our tests an imbalance of under 0.2 electron followed the gradient poorly.", "The remaining notes are on the crystal's structure and ground state.", "The crystal lies 22 meV per atom above another structure of this formula, one from the Materials Project in space group C2/c."]}, "run_times": {"this_property": ["r²SCAN+rVV10 single point with electric field gradients (66 atoms, 4×4×4 k-mesh): 53 s on 16 vCPUs (AMD EPYC).", "r²SCAN+rVV10 single point (66 atoms, 4×4×4 k-mesh): 84 s on 16 vCPUs (AMD EPYC).", "Together these used 37 vCPU-minutes."]}}